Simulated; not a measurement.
{"formula": "Sr2Pt3Sn4Ge", "space_group": "P-4m2", "property": "electric field gradients and quadrupole couplings", "method": {"name": "r²SCAN", "program": "dft", "known_error": "These runs use's own PAW data, which differ from the ground state's."}, "notes": ["The gradients are for atoms at rest. Vzz is the tensor's principal value of largest size. A coupling is the size of eQVzz/h, for the isotope's tabulated quadrupole moment Q (Stone, IAEA, INDC(NDS)-0833, 2021). A site's number counts its element's sites in the structure's order.", "Spin–orbit coupling is left out, which can move the gradients at and beside Pt and Sn. In our tests it moved some heavy elements' by next to nothing, and Bi's in Bi₂Se₃ by over half."], "values": {"sites": {"Sr": {"Vzz_1e21_V_per_m2": -2.11, "asymmetry": 0.38, "isotope": "87Sr", "quadrupole_coupling_size_MHz": 15.5, "highest_NQR_line_MHz": 2.56}, "Pt1": {"Vzz_1e21_V_per_m2": -8.28, "asymmetry": 0.0, "Vzz_axis": "along c"}, "Pt2": {"Vzz_1e21_V_per_m2": -2.97, "asymmetry": 0.32, "Vzz_axis": "along c (towards a neighbouring Sn)"}, "Sn1": {"Vzz_1e21_V_per_m2": -9.66, "asymmetry": 0.0}, "Sn2": {"Vzz_1e21_V_per_m2": -8.23, "asymmetry": 0.0}, "Sn3": {"Vzz_1e21_V_per_m2": 12.8, "asymmetry": 0.04}, "Ge": {"Vzz_1e21_V_per_m2": -14.3, "asymmetry": 0.0, "isotope": "73Ge", "quadrupole_coupling_size_MHz": 67.9, "highest_NQR_line_MHz": 11.3}}}, "structure": {"cell": {"a": 4.7, "c": 10.738}, "sites": [["Sr", "2g", 0, 0.5, 0.2456], ["Pt", "1a", 0, 0, 0], ["Pt", "2g", 0, 0.5, 0.6225], ["Sn", "1c", 0.5, 0.5, 0.5], ["Sn", "1d", 0, 0, 0.5], ["Sn", "2g", 0, 0.5, 0.8673], ["Ge", "1b", 0.5, 0.5, 0]], "relaxed_in": "r²SCAN", "starting_structure": "a calculated one from the Alexandria database"}, "ground_state": {"method": "r²SCAN", "program": "dft", "energy_above_hull_meV_per_atom": 43, "magnetic_order": "none"}, "notes_on_the_results": {"notes": ["By Löwdin's projections in the DFT code, Pt1's d orbitals hold 9.14 electrons, and dxy + dx²−y² − (dxz + dyz)/2 − dz² is −0.03, with z along the axis of Vzz; Pt2's d orbitals hold 9.08 electrons, and dxy + dx²−y² − (dxz + dyz)/2 − dz² is −0.06, with z along the axis of Vzz. These counts move charge from anions to cations, so they compare only between sites with like neighbours, and to about 0.03 electron. A positive imbalance makes Vzz more positive, but uneven p orbitals, which aren't counted, often outweigh it.", "The gradient at Pt1 and Pt2 is what is left of large parts that cancel.", "At Sr, Sn1, Sn2, Sn3 and Ge, a coarser mesh of k-points may change the gradient by up to a quarter, or by 0.04 × 10²¹ V/m² where it is small.", "We haven't compared a gradient at Pt1 and Pt2 with measurement, so the known error doesn't cover it."]}, "run_times": {"this_property": ["r²SCAN single point with electric field gradients (10 atoms, 1,620 k-points): 5.4 min on 4 vCPUs (Intel Xeon).", "r²SCAN single point with electric field gradients on a coarser k-mesh as a check (10 atoms, 768 k-points): 2.2 min on 4 vCPUs (Intel Xeon).", "r²SCAN single point (10 atoms, 384 k-points): 42 s on 4 vCPUs (AMD EPYC).", "Together these used 33 vCPU-minutes."]}}